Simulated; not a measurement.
{"formula": "ScTaO4", "space_group": "Pnc2", "property": "surface energy and band edges", "of": {"face": "(1 1 2)", "terminations": ["O (out of TaO3), with O at 0.30 Å, ScO2 (out of ScO4) at 0.46 Å and Ta at 1.16 Å beneath it as cut", "2 O (out of ScO4), with TaO2 (out of TaO3) at 0.42 Å and Sc at 1.09 Å beneath it as cut"]}, "method": {"name": "r²SCAN on a slab", "program": "dft"}, "notes": ["The cut isn't flat, but goes round some atoms.", "The cut breaks 12.6 Sc–O (2.07 to 2.14 Å) and 6.3 Ta–O (2.16 Å) bonds per nm², for the two new faces together.", "The slab's two sides differ, so its energy and stress are their means, and any pair of numbers is in the order of the terminations.", "The slab is bare and stoichiometric. A learned potential (PET-OMat) chose its cut.", "The values leave out spin–orbit coupling.", "The remaining notes are on the crystal's structure and ground state.", "In a wide-gap oxide of Ti, V, Nb, Ta, Mo or W, the gap in r²SCAN is typically 0 to 15% below the measured edge of absorption, by our tests."], "caution": "Some of these results are doubtful; see the notes after them.", "values": {"mean_surface_energy_J_per_m2": null, "ionisation_energy_eV": null, "electron_affinity_eV": null}, "structure": {"cell": {"a": 5.141, "b": 4.781, "c": 5.686}, "sites": [["Sc", "2a", 0, 0, 0], ["Ta", "2b", 0.5, 0, 0.354], ["O", "4c", 0.1862, 0.212, 0.2857], ["O", "4c", 0.342, 0.738, 0.5638]], "relaxed_in": "r²SCAN", "starting_structure": "a calculated one from the Alexandria database", "slab": {"atoms": 96, "thickness_A": 17.7, "surface_cell": {"a": 7.02, "b": 9.03, "gamma": 93.2}}}, "ground_state": {"method": "r²SCAN", "program": "dft", "energy_above_hull_meV_per_atom": 17, "magnetic_order": "none"}, "notes_on_the_results": {"notes": ["As cut, the slab has an electric field inside, from a polar cut or from charge that passes between its sides, and it wasn't relaxed. Another termination of this face needn't have one. Such a field tilts a slab's levels, and makes its energy depend on its thickness. So its figures are unreliable, and none is given as a value.", "The remaining notes are on the crystal's structure and ground state.", "The crystal lies 17 meV per atom above another structure of this formula, one from the Materials Project in space group P2/c."], "on_the_method": {"known_error": "None applies, since it gives no value."}}, "run_times": {"this_property": ["The learned potential PET-OMat, first guess at the structure, which DFT may not use (12 atoms): 8 s on 4 vCPUs (AMD EPYC).", "The learned potential PET-OMat, screening and relaxations of candidate slabs, 5 runs (at most 128 atoms): from 88 s (1 face) to 9.3 min (13 faces) on 16 vCPUs, summing to 20 min.", "r²SCAN single point, 10 runs: from 12 s (36 atoms, 16 k-points, cell with vacuum) to 2.4 min (60 atoms, 96 k-points, cell with vacuum) on 16 vCPUs (AMD EPYC), summing to 6.1 min.", "r²SCAN single point, 7 runs: from 10 s (12 atoms, 100 k-points) to 30 s (36 atoms, 9 k-points, cell with vacuum) on 4 vCPUs (AMD EPYC), summing to 1.9 min.", "r²SCAN relaxation in a fixed cell, 4 runs (12 k-points, cell with vacuum): from 15 s (36 atoms, 5 steps) to 37 s (60 atoms, 9 steps) on 16 vCPUs (AMD EPYC), summing to 99 s.", "r²SCAN single point with band energies, 2 runs (60 atoms, 16 k-points, bands at 38 k-points, cell with vacuum): 52 to 53 s each on 16 vCPUs (AMD EPYC).", "r²SCAN single point with band energies, 2 runs (12 atoms, bands at 1 k-point): 7 s (36 k-points) and 8 s (54 k-points) on 4 vCPUs (AMD EPYC).", "HSE06 single point with band energies (12 atoms, 36 k-points, bands at 1 k-point): 12 s on 16 vCPUs (AMD EPYC).", "HSE06 single point, 2 runs (36 atoms, 9 k-points, cell with vacuum): 35 to 38 s each on 16 vCPUs (AMD EPYC).", "Together these used 8.4 vCPU-hours.", "These runs were for 6 cuts of its faces together."]}}